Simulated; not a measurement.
{"material": "amorphous Ge₃₈S₃₂Te₃₀", "family": "selector and phase-change alloys", "design": {"base": "Ge", "second": "S", "second_percent": 32, "third": "Te", "third_percent": 30, "fourth": null, "fourth_percent": 0}, "nominal_atomic_percent": {"Ge": 38.0, "S": 32.0, "Te": 30.0}, "method": "One cell of this glass, which learned potentials quenched from the melt and DFT then relaxed. One cell's values scatter about the glass's. The melts were cooled under a load, which was chosen to bring six trial glasses near their measured densities. So fast a quench leaves more disorder than a real glass has, and the composition may really crystallise or unmix. VASP then calculated the cells in r²SCAN+rVV10 at one k-point, without spin. A cell counts as relaxed if no force is over 0.15 eV/Å. A learned potential proposes how the ions follow a strain or a field, and directions in which it slides are pinned. That can leave one cell's modulus a fifth too high. The moduli are Voigt's averages, an upper bound. Neighbours are counted within 0.4 Å of the sum of their covalent radii but not across four-membered rings, and their means are over the atoms. The mean bond length averages each kind of bond's median. The formation energy is from the elements' crystals and molecules, whose runs had their own cutoff and k-meshes, with no correction. The electrons' responses are plain r²SCAN's. The spectrum is of independent electrons on a finer mesh, with the empty bands raised by HSE06's shift. Tauc's line is fitted where α is 100,000 to 400,000 per cm. The index is at 1550 nm, from that spectrum alone. The index leaves out the defects' absorption, below the Tauc gap or under 0.25 eV in r²SCAN. A nearly gapless cell's index can be a fifth from the others'.", "check_against_measurements": {"summary": "Against measurements on chalcogenide films and glasses, this method's mean error, and its root-mean-square error in a change, were: density 3% low and 4% (32 cases, and 1 with no value); Young's modulus 14% low and 20% (32 cases); index 7% high and 11% (18 cases); dielectric constant κ 4% high and 24% (8 cases, and 2 with no value); Tauc gap 22% low and 29% (27 cases). Over amorphous materials of all sorts, they were 1% high and 2% for 50 bond lengths, and 1% high and 13% for 53 coordination numbers. Between like materials the Tauc gap did no better than predicting no change. There were too few cases to judge dielectric constant κ. No formation energy or thermal conductivity was compared.", "properties": {"density": {"bar": "met", "least_change_taken_as_resolved": "10%"}, "Young's modulus": {"bar": "missed, with an error in a change of 20%, against a bar of 13% and 44% for predicting no change", "least_change_taken_as_resolved": "22%"}, "refractive index": {"bar": "missed, with an error in a change of 11%, against a bar of 3.5% and 22% for predicting no change", "least_change_taken_as_resolved": "13%"}, "mean bond length": {"bar": "missed, with an error in a change of 2.7% among films, against a bar of 2% and 22% for predicting no change", "least_change_taken_as_resolved": "4%"}, "mean coordination number": {"bar": "missed, with an error in a change of 13% (15% among films), against a bar of 10% and 69% for predicting no change", "least_change_taken_as_resolved": "17%"}}, "failed": {"Tauc gap, between like materials": "an error in a change of 29%, against a bar of 9% and 24% for predicting no change"}}, "atoms_in_the_cell": {"Ge": 38, "S": 32, "Te": 30}, "density_g_per_cm3": 4.291, "youngs_modulus_gpa": 22.367, "mean_coordination": 2.76, "mean_bond_length_angstrom": 2.459, "formation_energy_ev_per_atom": -0.104, "static_dielectric_constant": 13.611, "refractive_index": 3.193, "tauc_gap_ev": 0.804, "bulk_modulus_gpa": 15.706, "shear_modulus_gpa": 8.857, "electronic_dielectric_constant": 8.866, "hse06_gap_between_levels_at_gamma_ev": 0.64, "failures": [], "structure_from_the_learned_potential": {"cubic_cell_side_angstrom": 14.402, "positions_angstrom": {"Ge": [[4.575, 7.389, 10.364], [4.812, 11.868, 0.655], [12.386, 8.058, 1.436], [12.108, 10.084, 4.178], [7.457, 7.569, 8.576], [2.252, 12.92, 11.964], [6.726, 2.562, 12.281], [2.99, 0.972, 12.75], [0.922, 12.639, 0.054], [13.009, 1.18, 11.063], [0.407, 7.546, 5.846], [1.415, 7.073, 11.789], [11.445, 6.816, 5.992], [6.562, 10.816, 7.042], [8.153, 0.021, 7.109], [10.291, 1.498, 13.51], [9.017, 4.054, 4.607], [2.246, 6.232, 3.245], [7.087, 13.567, 14.199], [12.034, 4.779, 12.197], [7.393, 1.039, 4.818], [9.464, 8.4, 12.583], [2.199, 0.404, 9.172], [9.459, 10.512, 9.446], [8.623, 6.433, 3.916], [13.308, 7.844, 13.477], [9.074, 6.973, 1.497], [12.74, 13.17, 4.098], [8.347, 4.481, 9.773], [10.493, 3.614, 6.582], [13.822, 4.415, 4.88], [1.661, 11.571, 2.998], [13.73, 0.956, 13.428], [5.654, 6.039, 1.762], [10.687, 11.454, 5.995], [2.377, 7.774, 8.662], [4.661, 14.195, 6.444], [8.028, 1.606, 2.438]], "S": [[11.642, 11.885, 2.7], [7.169, 6.749, 0.263], [0.607, 6.932, 9.705], [1.921, 8.851, 6.805], [1.242, 1.831, 14.112], [9.643, 7.937, 5.229], [3.574, 6.526, 12.149], [9.53, 8.363, 8.75], [6.056, 0.634, 7.927], [0.592, 10.688, 1.283], [0.804, 7.927, 3.692], [13.187, 13.412, 14.343], [3.393, 13.127, 9.888], [3.947, 6.181, 8.591], [6.293, 3.529, 10.343], [0.786, 8.987, 12.747], [12.174, 5.776, 4.18], [11.361, 13.658, 5.762], [9.812, 2.973, 2.823], [7.441, 5.511, 7.824], [5.225, 14.108, 0.92], [6.991, 11.371, 0.193], [12.902, 8.356, 6.7], [6.95, 3.328, 5.003], [12.193, 2.352, 14.337], [3.486, 9.282, 9.869], [6.727, 7.621, 10.726], [11.038, 11.526, 8.252], [6.135, 8.599, 7.094], [0.715, 5.415, 6.454], [5.328, 0.248, 4.376], [11.169, 5.453, 7.698]], "Te": [[11.786, 7.474, 11.365], [2.469, 2.484, 10.616], [8.14, 11.558, 5.11], [14.012, 13.832, 9.332], [11.195, 5.666, 0.815], [10.113, 10.896, 11.906], [2.326, 0.907, 6.641], [13.035, 3.479, 9.954], [1.882, 14.091, 2.279], [6.07, 7.23, 4.103], [14.015, 0.9, 3.341], [5.633, 3.388, 1.94], [4.141, 11.644, 6.653], [3.34, 6.976, 1.037], [4.205, 10.925, 3.04], [0.112, 11.603, 10.897], [6.809, 0.002, 11.767], [10.618, 0.173, 11.343], [9.427, 14.144, 0.957], [10.022, 9.316, 0.79], [8.815, 3.61, 13.429], [9.401, 2.211, 8.408], [0.108, 11.477, 5.18], [7.15, 11.614, 9.396], [0.841, 4.074, 2.749], [12.687, 2.325, 5.909], [3.87, 11.039, 12.773], [0.13, 5.444, 13.386], [4.663, 3.358, 13.736], [3.891, 5.73, 5.189]]}}, "structure_relaxed_by_dft": {"cubic_cell_side_angstrom": 14.337, "positions_angstrom": {"Ge": [[4.593, 7.321, 10.362], [4.732, 11.777, 0.72], [12.297, 8.058, 1.478], [12.17, 10.05, 4.238], [7.443, 7.5, 8.53], [2.168, 12.858, 11.834], [6.665, 2.549, 12.276], [2.995, 0.856, 12.804], [0.827, 12.322, 14.302], [12.973, 1.168, 10.974], [0.399, 7.497, 5.902], [1.428, 7.031, 11.772], [11.41, 6.786, 5.94], [6.453, 10.754, 7.092], [8.208, 14.27, 6.782], [10.212, 1.416, 13.464], [8.948, 3.976, 4.523], [2.29, 6.34, 3.274], [7.11, 13.354, 14.17], [11.964, 4.715, 12.055], [7.372, 0.961, 4.56], [9.389, 8.367, 12.509], [2.233, 0.499, 9.165], [9.376, 10.476, 9.438], [8.559, 6.374, 3.852], [13.247, 7.88, 13.444], [8.935, 7.016, 1.447], [12.675, 13.155, 4.138], [8.395, 4.404, 9.721], [10.468, 3.621, 6.478], [13.855, 4.383, 4.892], [1.622, 11.542, 3.105], [13.65, 0.845, 13.34], [5.505, 6.185, 1.64], [10.626, 11.424, 6.01], [2.384, 7.758, 8.665], [4.652, 14.127, 6.335], [7.923, 1.616, 2.149]], "S": [[11.722, 11.793, 2.704], [7.062, 6.849, 0.158], [0.576, 6.962, 9.695], [1.95, 8.808, 6.778], [1.193, 1.717, 14.132], [9.653, 7.92, 5.093], [3.573, 6.448, 12.141], [9.508, 8.356, 8.661], [6.155, 0.342, 7.826], [0.636, 10.472, 1.447], [0.695, 7.885, 3.734], [13.035, 13.236, 14.238], [3.47, 13.177, 9.856], [3.913, 6.119, 8.607], [6.311, 3.458, 10.293], [0.821, 8.969, 12.713], [12.2, 5.723, 4.151], [11.184, 13.665, 5.712], [9.794, 2.841, 2.82], [7.441, 5.446, 7.767], [5.285, 14.01, 0.949], [6.899, 11.164, 0.253], [12.832, 8.326, 6.746], [6.915, 3.242, 5.006], [12.127, 2.309, 14.207], [3.512, 9.237, 9.885], [6.758, 7.533, 10.704], [10.893, 11.613, 8.271], [6.063, 8.531, 7.085], [0.729, 5.381, 6.519], [5.223, 0.275, 4.256], [11.136, 5.434, 7.649]], "Te": [[11.732, 7.454, 11.319], [2.46, 2.518, 10.712], [8.028, 11.519, 5.157], [13.986, 13.783, 9.207], [11.046, 5.689, 0.798], [10.061, 10.882, 11.881], [2.387, 1.042, 6.641], [13.083, 3.477, 9.853], [1.767, 13.967, 2.097], [6.066, 7.417, 3.948], [13.859, 0.914, 3.218], [5.483, 3.567, 1.941], [4.036, 11.56, 6.59], [3.218, 7.328, 1.091], [4.21, 11.009, 3.246], [0.094, 11.472, 10.673], [6.838, 14.316, 11.753], [10.515, 0.274, 11.17], [9.443, 13.921, 0.951], [9.958, 9.343, 0.797], [8.704, 3.553, 13.523], [9.37, 2.172, 8.245], [0.085, 11.528, 5.339], [7.014, 11.449, 9.487], [1.091, 4.038, 2.862], [12.698, 2.29, 5.869], [3.9, 11.045, 12.685], [0.095, 5.41, 13.336], [4.562, 3.367, 13.666], [4.086, 5.818, 5.099]]}}, "run_times": ["melt and quench on a learned NEP in LAMMPS, and an anneal on PET-MAD-S 1.6, 6 runs (100 atoms): 771 to 1,699 s each on 4 vCPUs (AMD EPYC, Intel Xeon).", "r²SCAN+rVV10 relaxation in VASP, 6 runs (100 atoms): 484 to 1,512 s each on 16 vCPUs (AMD EPYC, Intel Xeon).", "r²SCAN response to a field in VASP, with no result: 10,956 s on 16 vCPUs (AMD EPYC).", "r²SCAN+rVV10 elastic constants in VASP, 6 runs (100 atoms): 891 to 1,685 s each on 16 vCPUs (AMD EPYC, Intel Xeon).", "HSE06 levels in VASP, 4 runs (100 atoms): 195 to 275 s each on 16 vCPUs (AMD EPYC, Intel Xeon).", "r²SCAN optical spectrum in VASP, 4 runs (100 atoms): 588 to 761 s each on 16 vCPUs (AMD EPYC, Intel Xeon).", "r²SCAN response to a field in VASP, 3 runs (100 atoms): 1,357 to 2,914 s each on 16 vCPUs (AMD EPYC, Intel Xeon).", "r²SCAN+rVV10 force constants in VASP, 3 runs (100 atoms): 563 to 778 s each on 16 vCPUs (AMD EPYC)."]}